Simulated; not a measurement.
{"formula": "BaAgInSn2", "space_group": "I-4m2", "property": "electric field gradients and quadrupole couplings", "method": {"name": "r²SCAN", "program": "dft", "known_error": "In our tests on 74 crystals, 83 quadrupole couplings of various elements lay typically 10% from the measured ones, and within 25% four times in five, though small ones can be far off."}, "notes": ["The gradients are for atoms at rest. Vzz is the tensor's principal value of largest size. A coupling is the size of eQVzz/h, for the isotope's tabulated quadrupole moment Q (Stone, IAEA, INDC(NDS)-0833, 2021).", "Spin–orbit coupling is left out, which can move the gradients at and beside In and Sn. In our tests it moved some heavy elements' by next to nothing, and Bi's in Bi₂Se₃ by over half."], "caution": "Some of these results are doubtful; see the notes after them.", "structure": {"cell": {"a": 4.974, "c": 11.769}, "sites": [["Ba", "2a", 0, 0, 0], ["Ag", "2c", 0, 0.5, 0.25], ["In", "2d", 0, 0.5, 0.75], ["Sn", "4e", 0, 0, 0.379]], "relaxed_in": "r²SCAN", "starting_structure": "a calculated one from the Alexandria database"}, "values": {"sites": {"Ba": {"Vzz_1e21_V_per_m2": 2.93, "asymmetry": 0.0, "isotope": "137Ba", "quadrupole_coupling_size_MHz": 16.7, "highest_NQR_line_MHz": 8.35}, "Ag": {"Vzz_1e21_V_per_m2": -3.69, "asymmetry": 0.0}, "In": {"Vzz_1e21_V_per_m2": -8.37, "asymmetry": 0.0, "Vzz_axis": "along c", "isotope": "115In", "quadrupole_coupling_size_MHz": 156, "highest_NQR_line_MHz": 26.0}, "Sn": {"Vzz_1e21_V_per_m2": -12.2, "asymmetry": 0.42}}}, "ground_state": {"method": "r²SCAN", "program": "dft", "energy_above_hull_meV_per_atom": 35, "magnetic_order": "none"}, "notes_on_the_results": {"notes": ["By Löwdin's projections, In's p orbital along the axis of Vzz holds 0.73 electrons, and the two across it 0.66 each on average. These counts move charge from anions to cations, so they compare only between sites with like neighbours, and to about 0.03 electron. In our tests an imbalance of under 0.2 electron followed the gradient poorly.", "At Ba, Ag and Sn, a coarser mesh of k-points may change the gradient by up to a quarter, or by 0.04 × 10²¹ V/m² where it is small.", "The remaining notes are on the crystal's structure and ground state.", "Another structure of this formula, one from OQMD in space group I4mm, lies 29 meV per atom below the crystal."]}, "run_times": {"this_property": ["r²SCAN single point with electric field gradients (5 atoms, 3,087 k-points): 23 s on 16 vCPUs (Intel Xeon).", "r²SCAN single point with electric field gradients (5 atoms, 1,600 k-points): 42 s on 4 vCPUs (Intel Xeon).", "r²SCAN single point (5 atoms, 600 k-points): 24 s on 4 vCPUs (Intel Xeon).", "Together these used 11 vCPU-minutes."]}}